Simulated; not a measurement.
{"formula": "CuMg2GaS4", "space_group": "I-42m", "property": "point defect", "of": {"defect": "Cu vacancy"}, "method": {"name": "DD-RSH-CAM supercell at one k-point, with the atoms held where r²SCAN left them after a search in PBEsol, and corrected for its size", "program": "VASP 6.6.1, with our DFT code for the band gap and the permittivities, and pydefect 0.10.1 for the correction", "known_error": "This sort of defect wasn't checked systematically, but donors' levels deeper than 0.1 eV were 0.4 eV from measured ones on average, and anion vacancies' 0.2 eV."}, "notes": ["Charges from +1 to −1 were calculated, in a supercell of 48 atoms whose images lie 10.3 Å apart. There, at one mean-value k-point, away from Γ, VASP relaxed seven defect structures with PBEsol, and then, with r²SCAN, the best at each charge that the defect held. A relaxation stops, often at its first step in the second functional, once it is predicted to gain under 4 meV more in the first or 8 meV in the second, and that gain is counted. One that runs out of steps may have up to 50 meV left. The size correction (after Kumagai and Oba) uses a static permittivity of 7.5 to 7.7 by axis.", "The remaining notes are on the crystal's structure and ground state.", "r²SCAN puts Cu's and Ag's filled d levels too high, so such a compound's gap is typically 0.6 to 1.1 eV too narrow, and can close."], "structure": {"cell": {"a": 5.494, "c": 10.919}, "sites": [["Cu", "2a", 0, 0, 0], ["Mg", "4d", 0, 0.5, 0.25], ["Ga", "2b", 0, 0, 0.5], ["S", "8i", 0.2464, 0.2464, 0.384]], "relaxed_in": "r²SCAN", "starting_structure": "a calculated one, made by putting other elements into a structure from the Materials Project or the Crystallography Open Database and relaxing it with the learned potential PET-OMat"}, "values": {"host_band_gap_eV": 3.96, "stable_charges": [0, -1], "further_charges_may_be_stable": true, "transition_levels": [{"charges": "0/-1", "above_valence_band_eV": 1.87, "below_conduction_band_eV": 2.09}]}, "ground_state": {"method": "r²SCAN", "program": "our DFT code", "energy_above_hull_meV_per_atom": 38, "magnetic_order": "none"}, "notes_on_the_results": {"notes": ["VASP then ran DD-RSH-CAM on two of the defect's structures and on the perfect cell, with the atoms held. Those are the states that were stable in r²SCAN or might become so, and the hybrid hasn't tested any other charge. The valence-band top is the perfect cell's highest level, moved by r²SCAN's step from its k-point to the true top, and the gap of 4.0 eV is DD-RSH-CAM's by our DFT code. DD-RSH-CAM's share of exact exchange falls from 100% at short range to 19% at long range, which is the inverse of the crystal's electronic permittivity, and is half way between at 0.4 Å. In our tests DD-RSH-CAM gives Cu₂O its measured gap, but makes those of CuCl, CuBr and CuI 0.5 to 0.8 eV too wide.", "As the Fermi level rises through the gap, the defect's charge goes from 0 to −1. (0/−1) lies 1.87 eV above the valence-band top and 2.09 eV below the conduction-band bottom. No positive state was found to be stable in the gap (but no starting structure put a second hole into the first one's distortion).", "Counting from the valence-band top, the study from r²SCAN's energies, in HSE06's gap of 3.0 eV, has (0/−1) at 0.55 eV. That puts (0/−1) 2.41 eV below HSE06's conduction-band bottom. That study's energy at a charge of 0 isn't plain r²SCAN's, whose self-interaction tends to spread a carrier. The trapped hole's energy is taken from its orbital, as calculated in the same structure without that carrier.", "At a charge of −1, its 4 nearest S (at first 2.34 Å away) move about 0.05 Å outwards. At a charge of 0, with one unpaired electron and 93% of the atoms' spin on one Cu, its 4 nearest S (at first 2.34 Å away) move about 0.05 Å outwards.", "With self-interaction taken out, the study in r²SCAN traps a hole 0.55 eV from the valence-band top, at a charge of 0. Methods can differ by half an eV or more on such a carrier, even on one structure."]}, "run_times": {"this_property": ["Our DFT code, r²SCAN DFPT permittivity and Born charges with their ground state (8 atoms, 5×5×5 k-mesh, further k-points of its own for the field's response): 11 s on 16 vCPUs (AMD EPYC).", "Our DFT code, RPA@r²SCAN dielectric matrix at one q-point with its ground state (8 atoms, 4 k-points, 687 empty bands, 150 eV screening cutoff): 11 s on 16 vCPUs (AMD EPYC).", "Our DFT code, DD-RSH-CAM single point (8 atoms, 75 k-points): 32 s on 16 vCPUs (AMD EPYC).", "Our DFT code, DD-RSH-CAM's screened stand-in single point with band energies (8 atoms, 75 k-points, bands at 2 k-points): 47 s on 16 vCPUs (AMD EPYC).", "Our DFT code, r²SCAN single point (8 atoms, 75 k-points): 9 s on 4 vCPUs (Intel Xeon Platinum 8124M).", "Our DFT code, HSE06 single point with band energies (8 atoms, 75 k-points, bands at 2 k-points): 36 s on 16 vCPUs (AMD EPYC).", "Our DFT code, r²SCAN single point with band energies (8 atoms, 147 k-points, bands at 4 k-points): 6 s on 4 vCPUs (Intel Xeon 6975P-C).", "Our DFT code, r²SCAN DFPT Γ-point phonons, permittivity and Born charges with their ground state (8 atoms, 5×5×5 k-mesh, further k-points of its own for the field's response): 28 s on 16 vCPUs (AMD EPYC).", "pydefect, finite-size charge corrections, 10 runs: 2 to 3 s each on 4 vCPUs, summing to 26 s.", "Its runs, timed or not, include those on the perfect crystal, and the semilocal search for the defect's structures."]}}